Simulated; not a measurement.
{"formula": "Pb4Sn2Ta2O13", "space_group": "Imm2", "property": "spin–orbit splittings at the band edges", "method": {"name": "r²SCAN with spin–orbit coupling", "program": "dft", "known_error": "In our tests on 11 semiconductors with no atom heavier than tellurium, r²SCAN's split-off energies were typically 5% under the measured ones (in Carrier and Wei, arXiv:cond-mat/0403409), while its gaps are usually too narrow, and its spin splittings have had only one test against measurement (Sakano et al., arXiv:1205.3005)."}, "notes": ["The bands, and so the gap, were made self-consistent with spin–orbit coupling, with no atom moved.", "Coordinates of k are in the reciprocal axes of the conventional cell.", "The remaining notes are on the crystal's structure and ground state.", "The gap in r²SCAN is typically 20 to 30% too narrow, by our tests.", "With spin–orbit coupling a gap in r²SCAN is usually too narrow, so it needn't be nearer the real one than the gap without."], "values": {"r²SCAN_gap_without_the_coupling_eV": 1.88, "r²SCAN_gap_with_the_coupling_eV": 1.75, "valence_top_at": "zone-boundary point k = (0.5, 0, 0.5)", "conduction_bottom_at": "Γ", "valence_spin_splitting_meV": 0, "valence_spin_splitting_coefficient_α_eV_Å": 0.1, "conduction_spin_splitting_meV": 0, "conduction_spin_splitting_coefficient_α_eV_Å": 0.13}, "structure": {"cell": {"a": 7.469, "b": 7.531, "c": 10.68}, "sites": [["Pb", "4c", 0.2569, 0, 0], ["Pb", "4d", 0, 0.2522, 0.243], ["Sn", "4c", 0.2507, 0, 0.4904], ["Ta", "4d", 0, 0.2502, 0.7412], ["O", "2a", 0, 0, 0.1169], ["O", "2a", 0, 0, 0.4113], ["O", "2a", 0, 0, 0.7938], ["O", "2b", 0, 0.5, 0.0666], ["O", "2b", 0, 0.5, 0.6716], ["O", "8e", 0.1882, 0.3053, 0.8606], ["O", "8e", 0.1945, 0.2059, 0.6136]], "relaxed_in": "r²SCAN", "starting_structure": "a guess, made by putting other elements into another crystal's structure, and relaxing or resizing it with learned potentials"}, "ground_state": {"method": "r²SCAN", "program": "dft", "energy_above_hull_meV_per_atom": 0, "magnetic_order": "none"}, "notes_on_the_results": {"notes": ["Without the coupling, neither edge is a threefold level that lies clear of the other bands, so no split-off energy is given.", "Spins at the valence edge: the band's two branches lie within 1 meV of each other. Near the zone-boundary point k = (0.5, 0, 0.5) they part by 2αk, with a linear coefficient α of 0.10 eV Å roughly along [1 0 0], 0.05 along [0 1 0], and next to nothing at right angles to both. The spins mix Rashba's pattern with Dresselhaus's. Their component along any one axis makes up at most 79% of their squared length, with each direction of k weighted by its splitting squared. Rashba's pattern makes up 85% of the spins' squared length, with the same weights.", "Spins at the conduction edge: the band's two branches lie within 1 meV of each other. Near Γ they part by 2αk, with a linear coefficient α of 0.13 eV Å along [1 0 0] and next to nothing across it. The spins keep mostly to one axis, along [0 1 0]. Their component along it makes up 97% of their squared length, with each direction of k weighted by its splitting squared. Rashba's pattern makes up 68% of the spins' squared length, with the same weights."]}, "run_times": {"this_property": ["r²SCAN+SOC single point with band energies (21 atoms, 3×3×3 k-mesh, with a search for the band edges over many further k-points): 76 s on 16 vCPUs (Intel Xeon)."]}}